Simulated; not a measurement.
{"formula": "Hf2Ga", "space_group": "I4/mcm", "property": "electric field gradients and quadrupole couplings", "method": {"name": "r²SCAN", "program": "dft", "known_error": "In our tests on 74 crystals, 83 quadrupole couplings of various elements lay typically 10% from the measured ones, and within 25% four times in five, though small ones can be far off."}, "notes": ["The gradients are for atoms at rest. Vzz is the tensor's principal value of largest size. A coupling is the size of eQVzz/h, for the isotope's tabulated quadrupole moment Q (Stone, IAEA, INDC(NDS)-0833, 2021).", "Spin–orbit coupling is left out, which can move the gradients at and beside Hf. In our tests it moved some heavy elements' by next to nothing, and Bi's in Bi₂Se₃ by over half."], "caution": "Some of these results are doubtful; see the notes after them.", "values": {"sites": {"Hf": {"Vzz_1e21_V_per_m2": 10.9, "asymmetry": 0.77, "isotope": "177Hf", "quadrupole_coupling_size_MHz": 888, "highest_NQR_line_MHz": 178}, "Ga": {"Vzz_1e21_V_per_m2": 7.55, "asymmetry": 0.0, "Vzz_axis": "along c (towards a neighbouring Ga)", "isotope": "69Ga", "quadrupole_coupling_size_MHz": 31.2, "highest_NQR_line_MHz": 15.6}}}, "structure": {"cell": {"a": 6.681, "c": 5.263}, "sites": [["Hf", "8h", 0.1541, 0.6541, 0], ["Ga", "4a", 0, 0, 0.25]], "relaxed_in": "r²SCAN", "starting_structure": "a measured one from the Crystallography Open Database"}, "ground_state": {"method": "r²SCAN", "program": "dft", "energy_above_hull_meV_per_atom": 0, "magnetic_order": "none"}, "notes_on_the_results": {"notes": ["By Löwdin's projections, Ga's p orbital along the axis of Vzz holds 0.73 electrons, and the two across it 0.97 each on average. These counts move charge from anions to cations, so they compare only between sites with like neighbours, and to about 0.03 electron. They can explain a change of tens of percent in a gradient, but no smaller one.", "At Hf, a coarser mesh of k-points may change the gradient by up to a quarter, or by 0.04 × 10²¹ V/m² where it is small."]}, "run_times": {"this_property": ["r²SCAN single point with electric field gradients (6 atoms, 16×16×16 k-mesh): 20 s on 16 vCPUs (AMD EPYC).", "r²SCAN single point with electric field gradients (6 atoms, 1,536 k-points): 28 s on 4 vCPUs (AMD EPYC).", "r²SCAN single point (6 atoms, 768 k-points): 11 s on 4 vCPUs (AMD EPYC).", "Together these used 7.9 vCPU-minutes."]}}